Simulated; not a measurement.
{"formula": "Fe3Pt13", "space_group": "Amm2", "property": "magnetic ground state among collinear orders", "method": {"name": "r²SCAN", "program": "dft", "known_error": "On metals of V to Ni other than oxides and halides in our tests, it told rightly whether a magnet has a net moment or is an antiferromagnet in 82 of 96, made strong magnets' net moments 14% too large on average, and gave moments to 13 of 22 that have no magnetic order. Its competing phases and elements may have used any of our builds. Put on one zero, their energies agreed within 0.13 meV per atom in nine of ten, but about one magnetic run in fifty ended in another state."}, "notes": ["The moments are spins alone, and a site's is that within a sphere whose radius is about 0.4 of its atom's shortest bond.", "A label such as Fe1 counts that element's sites, in the structure's order.", "The values with spin–orbit coupling rest on a further run, with no atom moved and the spins started along c. All the others leave it out.", "Moments that are too large can reverse the polarisation's sign, as they do in iron.", "r²SCAN puts the magnetic metals Cr, Fe and Co too low in energy beside many of their compounds, so one that has been made can seem unstable, most of all where that element is among its competing phases.", "In our tests r²SCAN made most magnetic metals' net moments too large, a few by over half. A weak moment can be several times too large, and even a large one may not be real."], "caution": "Some of these results are doubtful; see the notes after them.", "structure": {"cell": {"a": 5.512, "b": 9.117, "c": 9.503}, "sites": [["Fe", "2a", 0, 0, 0], ["Fe", "4c", 0.2467, 0, 0.2535], ["Pt", "2a", 0, 0, 0.4978], ["Pt", "2b", 0.5, 0, 0.014], ["Pt", "2b", 0.5, 0, 0.4958], ["Pt", "4c", 0.249, 0, 0.757], ["Pt", "4d", 0, 0.2441, 0.3355], ["Pt", "4e", 0.5, 0.2428, 0.3344], ["Pt", "8f", 0.2467, 0.2399, 0.0859]], "relaxed_in": "r²SCAN", "starting_structure": "a calculated one from the Alexandria database"}, "values": {"magnetic_order": "ferromagnetic", "kind_of_order_is_decided_in_this_method": true, "net_moment_μB_per_formula_unit": 15.15, "magnetisation_T": 0.74, "site_moments_μB": {"Fe1": 3.49, "Fe2": 3.44, "Pt1": 0.43, "Pt2": 0.46, "Pt3": 0.37, "Pt4": 0.36, "Pt5": 0.39, "Pt6": 0.38, "Pt7": 0.41}, "spin_polarisation_at_fermi_level_percent": -31, "with_spin_orbit": {"sizes_of_spin_moments_μB": {"Fe": 3.43, "Pt": {"from": 0.29, "to": 0.4}}, "net_spin_moment_μB_per_formula_unit": 14.17}, "without_it_on_the_same_k_points": {"sizes_of_spin_moments_μB": {"Fe": 3.45, "Pt": {"from": 0.32, "to": 0.44}}, "net_spin_moment_μB_per_formula_unit": 14.77}, "list_of_orders": [{"order": "parallel spins", "energy_meV_per_magnetic_atom": 0}, {"order": "spins opposed in none of the Fe2–Fe2 pairs at 2.72 Å, none at 2.79 Å, half of the Fe1–Fe2 pairs at 5.30 Å and all at 7.22 Å", "energy_meV_per_magnetic_atom": 24}, {"order": "spins opposed in none of the Fe2–Fe2 pairs at 2.72 Å, none at 2.79 Å, half of the Fe1–Fe2 pairs at 5.30 Å and none at 7.22 Å", "energy_meV_per_magnetic_atom": 31}, {"order": "spins opposed in all of the Fe2–Fe2 pairs at 2.72 Å, none at 2.79 Å, half of the Fe1–Fe2 pairs at 5.30 Å and half at 7.22 Å", "energy_meV_per_magnetic_atom": 165}]}, "ground_state": {"method": "r²SCAN", "program": "dft", "energy_above_hull_meV_per_atom": 96}, "notes_on_the_results": {"notes": ["By their coarse meshes of k-points, the list's energies can be several meV off.", "The polarisation is averaged over about 0.1 eV, and is negative since it favours the minority spin.", "This is the lowest state found from 17 collinear starts. The list's distances and energies, per Fe, are from rougher runs with fewer k-points, on the structure relaxed from parallel spins. With the two compared states relaxed and with the full k-points, the best other state lies 21 meV per Fe higher. The list leaves out further states, from +58 up."]}}